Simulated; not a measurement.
{"formula": "YZnCl5", "space_group": "C2/c", "property": "relaxed structure and formation energy", "method": {"name": "r²SCAN+rVV10", "program": "dft"}, "notes": ["A learned potential took the relaxation's first steps, and DFT finished it. No distortion of lower symmetry was looked for, except any that an order of spins or orbitals brings, so the crystal may be unstable against one.", "The hull is built from a list of measured and predicted phases of these elements, in the same method. Most of those were relaxed by a learned potential and then loosely by DFT, which in a few left the potential's cell as it was.", "In our tests the cohesive energies of 22 transition metals missed by 0.4 eV per atom on average, and a compound carries its elements' errors in proportion.", "A label such as Cl1 counts that element's sites, in the structure's order.", "Our list of phases has no other structure of this formula, so none was compared.", "The gap of a halide in r²SCAN+rVV10 is typically 25 to 35% too narrow, by our tests."], "caution": "Some of these results are doubtful; see the notes after them.", "values": {"formation_energy_eV_per_atom": -2.118, "energy_above_hull_meV_per_atom": 38, "cohesive_energy_eV_per_atom": 3.92, "band_gap_eV": 4.72, "gap_is_direct": true, "least_direct_gap_eV": 4.72, "density_g_per_cm3": 2.97, "volume_Å3_per_atom": 26.44, "magnetic_order": "none", "dimensions_of_bonding": 3, "is_polar": false, "nearest_neighbours_Å": {"Zn–Cl": 2.28, "Y–Cl": 2.63}, "neighbours": {"Y": "6 Cl (2 at 2.63, 2 at 2.64 and 2 at 2.65 Å) [YCl₆ octahedron]", "Zn": "4 Cl (2 at 2.28 and 2 at 2.29 Å) [ZnCl₄ tetrahedron, angles 101 to 121°]", "Cl1": "2 Y at 2.63 Å (131° apart)", "Cl2": "1 Zn at 2.28 Å and 1 Y at 2.65 Å", "Cl3": "1 Zn at 2.29 Å and 1 Y at 2.64 Å"}, "lowest_mixture_of_other_formulas": [{"formula": "YCl3", "space_group": "Cmcm", "share_of_atoms": 0.571, "formation_energy_eV_per_atom": -2.705, "structure_is_from": "our own calculations"}, {"formula": "ZnCl2", "space_group": "P4_2/nmc", "share_of_atoms": 0.429, "formation_energy_eV_per_atom": -1.424, "structure_is_from": "the Materials Project"}], "energy_above_that_mixture_meV_per_atom": 38}, "structure": {"cell": {"a": 6.903, "b": 12.123, "c": 9.58, "beta": 112.53}, "sites": [["Y", "4a", 0, 0, 0], ["Zn", "4e", 0, 0.2741, 0.25], ["Cl", "4e", 0, 0.9095, 0.25], ["Cl", "8f", 0.2057, 0.1695, 0.1644], ["Cl", "8f", 0.146, 0.3931, 0.4491]], "relaxed_in": "r²SCAN+rVV10", "before_relaxation": {"source": "a calculated one from the Alexandria database", "space_group": "C2/c", "cell": {"a": 8.47, "b": 11.641, "c": 9.778, "beta": 114.94}, "sites": [["Y", "4a", 0, 0, 0], ["Zn", "4e", 0, 0.3004, 0.25], ["Cl", "4e", 0, 0.9102, 0.25], ["Cl", "8f", 0.1478, 0.1924, 0.1466], ["Cl", "8f", 0.1826, 0.4197, 0.4395]]}}, "notes_on_the_results": {"notes": ["The crystal's relaxation moved far from the starting structure.", "Through its 6 Cl, Y shares corners with 2 Y (Y–Cl–Y 131°) and 4 Zn. Through its 4 Cl, Zn shares corners with 4 Y.", "The formation energy is relative to hcp Y (ferromagnetic in r²SCAN+rVV10, unlike the real metal; the moments lower that metal by about 40 meV per Y atom), hcp Zn and Cl₂ molecules.", "The YCl₃ in the mixture lies 29 meV per atom below a measured form, which is in space group C2/m (COD 1528118).", "No moments survive from a start with parallel spins.", "The band gap is direct, at Γ."], "on_the_method": {"known_error": "On compounds with a large volume per atom in our tests, it missed measured formation enthalpies by 0.06 eV per atom and volumes by 1.7% on average. Its competing phases and elements may have used any of our builds. Put on one zero, their energies agreed within 0.13 meV per atom in nine of ten, but about one magnetic run in fifty ended in another state."}}, "run_times": {"relaxation_and_ground_state": ["The learned potential PET-MAD, first guess at the structure, which DFT may not use (14 atoms): 9 s on 4 vCPUs (AMD EPYC).", "r²SCAN+rVV10 single point (14 atoms, 24 k-points, spin-polarised): 9 s on 4 vCPUs (AMD EPYC).", "r²SCAN+rVV10 single point (14 atoms, 120 k-points): 14 s on 16 vCPUs (Intel Xeon).", "r²SCAN+rVV10 relaxation, 2 runs (14 atoms, 24 k-points): 4 s (2 steps) and 11 s (8 steps) on 16 vCPUs.", "r²SCAN+rVV10 single point with band energies (14 atoms, 24 k-points, bands at 76 k-points): 10 s on 16 vCPUs (Intel Xeon).", "r²SCAN+rVV10 single point with band energies (14 atoms, 24 k-points, bands at 5 k-points): 8 s on 4 vCPUs (AMD EPYC).", "Together these used 12 vCPU-minutes."]}}